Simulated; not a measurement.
{"subject": "Diffusion of one Ti adatom on Ag(111)", "series": ["Adatoms on Ag(111), in which the adatom changes", "Ti adatoms on metals' close-packed faces, in which the substrate's metal changes"], "substrate": "The cell has Ag₆₄ and one adatom, in 11.53 × 11.53 Å at 60°, and is 22.6 Å high. It was cut from the fcc crystal (a = 4.077 Å in r²SCAN+rVV10), with close-packed rows along x, and its lowest 32 atoms are held. The clean slab was relaxed in each semilocal method, also from one random shake, which found nothing lower by over 0.02 eV. No other reconstruction was tried, whatever the real face does.", "method": {"r²SCAN+rVV10": "Plane-wave PAW in the DFT code, with a cutoff of 450 eV (the middle of a smooth one), 3 × 3 k-points centred on Γ, Gaussian smearing of 0.15 eV extrapolated to zero, and a dipole correction. Spin is collinear, with a free moment. Each site and saddle is converged to 0.03 eV/Å on DFT's own forces, and each saddle's DFT curvature along its path is negative or nearly zero, unless a doubt says otherwise. Forces had an SCF tolerance of 1e-6 eV an atom, which is looser than the default. Each energy had the default, and the program's search for lower electronic states.", "PBEsol": "Converged in the same way at its own lattice constant (-0.6%), with a cutoff of 420 eV. Its points began at r²SCAN+rVV10's, and it had no search of its own for other sites or paths.", "RPBE": "Converged in the same way at its own lattice constant (+3.3%), with a cutoff of 420 eV. Its points began at r²SCAN+rVV10's, and it had no search of its own for other sites or paths.", "search": "The learned potential PET-MAD-S v1.6.0 and then PET-OMat-S v1.0.0, corrected to this case's 11 r²SCAN+rVV10 points, proposed the structures. From 6 unlike places it found 2 sites and traced 1 path between sites, and 4 exchanges with one surface atom, of which DFT followed the lowest if it came within about 0.6 eV of the hops. Every energy here is DFT's, but which sites a saddle joins, and the stability of each point in other directions, rest on that corrected potential. An exchange that DFT didn't follow can still end far below the adatom's lowest site.", "left_out": "The energies have no zero-point or thermal part, and no spin–orbit coupling. The cell is neutral, and the surface has no defects but those named."}, "known_errors": ["Against 87 measured barriers on flat faces, mostly of metals, r²SCAN+rVV10's median error is 26% (0.08 eV), more often too high than too low, which misses our mark of 20%. Between cases that share an adatom or a substrate and differ by over 0.1 eV, it has the right order in 169 of 186 pairs, with a mean error of 47% of the mean difference. The measurements have errors too, and those of different laboratories sometimes differ severalfold. On the 67 that all three have, the median errors are 25% in r²SCAN+rVV10, 26% in PBEsol and 19% in RPBE.", "Against 26 measured adsorption energies of metal atoms, nearly all on metals, r²SCAN+rVV10's median error is 26% (0.53 eV; always guessing the measured median gives 15%), and it binds too strongly in 21. That misses our mark of 10%.", "A harder search from other starts, begun on another potential, was made for 24 random cases of this sort. It changed none of 31 barriers by over 0.03 eV, and 2 more had a value in only one of the searches. Rearranged structures are only met by chance, and it met one over 0.1 eV below the usual search's lowest in 1 of those cases. In one its lowest site was 1.6 eV (20%) higher.", "In 15 random cases on flat metals, two more layers with a finer k-mesh and more vacuum changed barriers by a mean of 0.01 eV (2% of their mean size) and at most 0.03 eV, and adsorption energies by a mean of 0.04 eV (1% or less of their mean size) and at most 0.14 eV. In 1 case the larger cell gave no barrier. In one more the two cells' lowest sites were unlike structures, 2.8 eV apart.", "In 11 random cases on flat metals, a wider cell changed barriers by a mean of 0.01 eV (3% of their mean size) and at most 0.07 eV, and adsorption energies by a mean of 0.04 eV (1% of their mean size) and at most 0.11 eV. In one more the two cells' lowest sites were unlike structures, 1.1 eV apart."], "meanings": "An adsorption energy is from the clean slab and the free atom, and is negative where the atom binds. A barrier for hopping is the highest saddle on the lowest route that was found from the adatom's lowest site to a copy of it, less that site's energy. A structure counts as rearranged, and not as a site, if an atom of the slab has left its place, or if the adatom lies over 2 Å below where it would touch the slab from above (by covalent radii).", "energies_eV": {"barrier for hopping, in the easiest direction": {"r²SCAN+rVV10": 0.026, "PBEsol": 0.027, "RPBE": 0.016}, "adsorption energy": {"r²SCAN+rVV10": -2.548, "PBEsol": -3.087, "RPBE": -2.15}}, "agreement_between_methods": ["The barrier for hopping spans 0.011 eV among these 3 methods, or 48% of their mean size.", "The adsorption energy spans 0.937 eV among these 3 methods, or 36% of their mean size.", "They agree on the sign of each energy that more than one of them gives."], "rates_per_second": {"about": "At 25, 100, 250 and 400 °C, for crossing one copy of that saddle from the site that its barrier counts from, by transition-state theory with no tunnelling or recrossing. Every method takes r²SCAN+rVV10's prefactors, which treat the adatom alone, on a held slab, as a quantum harmonic oscillator. The prefactors haven't been checked against measurements, and an error of 0.1 eV in a barrier changes a rate 49-fold at 25 °C and 5.6-fold at 400 °C.", "hopping, in the easiest direction": {"prefactor": "1.7e12, 1.7e12, 1.7e12, 1.7e12 (from vibrations of 2.3, 2.4 and 5.1 THz at the site, and 3.2 and 5.0 THz across the saddle)", "note": "The barrier is under 3 kT from 25 °C in r²SCAN+rVV10, PBEsol and RPBE. The motion is then no longer by separate hops, and the rate is only a scale.", "r²SCAN+rVV10": "6.3e11, 7.7e11, 9.7e11, 1.1e12", "PBEsol": "6.1e11, 7.5e11, 9.5e11, 1.1e12", "RPBE": "9.3e11, 1.1e12, 1.2e12, 1.3e12", "fastest_over_slowest": "1.5, 1.4, 1.3, 1.2"}}, "routes_in_r²SCAN+rVV10": {"barrier for hopping, in the easiest direction": "Routes of this height span the whole plane. On the corrected potential one of them has 2 moves, of 1.7 and 1.7 Å, and advances by (-2.9, 0.0) Å."}, "sites_and_saddles_in_r²SCAN+rVV10": {"lowest site": {"place": "an hcp hollow (above an atom of the second layer)", "nearest_neighbours_A": "3 Ag at 2.73", "height_over_the_clean_slab's_outermost_atom_A": 2.07, "most_displaced_atom_of_the_slab": "Ag, by 0.07 Å", "adatom's_Bader_charge_e": 0.83, "adatom's_Hirshfeld_moment_muB": 2.45, "cell's_moment_muB": 2.95, "change_in_the_work_function_eV": -0.82, "atoms_around_the_adatom_A": "Ti 0.00 0.00 0.00; Ag -1.49 0.85 -2.12; Ag 1.49 0.85 -2.12; Ag 0.00 -1.73 -2.12; Ag 0.00 3.30 -2.05; Ag -2.86 -1.66 -2.05; Ag 2.87 -1.66 -2.05"}, "saddle of the hop": {"energy_over_the_lowest_site_eV": 0.026, "place": "a bridge", "nearest_neighbours_A": "2 Ag at 2.67, 1 Ag at 3.10, 1 Ag at 3.16", "height_over_the_clean_slab's_outermost_atom_A": 2.06, "most_displaced_atom_of_the_slab": "Ag, by 0.15 Å", "adatom's_Bader_charge_e": 0.83, "adatom's_Hirshfeld_moment_muB": 2.41, "cell's_moment_muB": 2.9, "change_in_the_work_function_eV": -0.85, "adatom's_rough_share_of_the_motion_along_the_path": 0.98, "atoms_around_the_adatom_A": "Ti 0.00 0.00 0.00; Ag -1.55 -0.05 -2.17; Ag 1.55 -0.05 -2.17; Ag 0.00 2.38 -1.98; Ag 0.00 -2.46 -1.97; Ag -2.89 2.46 -2.05; Ag 2.89 2.46 -2.05"}, "other site 1": {"energy_over_the_lowest_site_eV": 0.005, "place": "an fcc hollow (above no atom of the second layer)", "nearest_neighbours_A": "3 Ag at 2.73", "height_over_the_clean_slab's_outermost_atom_A": 2.08, "most_displaced_atom_of_the_slab": "Ag, by 0.07 Å", "adatom's_Bader_charge_e": 0.83, "adatom's_Hirshfeld_moment_muB": 2.45, "cell's_moment_muB": 2.94, "change_in_the_work_function_eV": -0.83, "atoms_around_the_adatom_A": "Ti 0.00 0.00 0.00; Ag 0.00 1.71 -2.13; Ag -1.48 -0.86 -2.13; Ag 1.49 -0.86 -2.12; Ag -2.86 1.65 -2.04; Ag 2.87 1.65 -2.05; Ag 0.00 -3.31 -2.05"}}, "clean_surface": {"work_function_eV": {"r²SCAN+rVV10": 4.53, "PBEsol": 4.61, "RPBE": 4.25}, "top_layer's_d_band_centre_from_the_Fermi_level_eV": {"r²SCAN+rVV10": {"Ag": -4.45}}}, "free_atom": {"moment_muB": {"r²SCAN+rVV10": 4.0, "PBEsol": 4.0, "RPBE": 3.7}, "note": "Each is that method's lowest state, while the real atom has 2 unpaired electrons (by ASE's table)."}, "run_times": ["r²SCAN+rVV10 relaxation of a bulk metal in the DFT code (1 atoms): 8 s on 8 vCPUs (AMD EPYC).", "r²SCAN+rVV10 relaxation of a clean slab (64 atoms): 305 s on 16 vCPUs (AMD EPYC).", "search for sites and paths on the learned potential PET-MAD-S v1.6.0 (65 atoms): 168 s on 8 vCPUs (AMD EPYC).", "r²SCAN+rVV10 single points that steer the search in the DFT code, 2 runs (65 atoms): 341 to 460 s each on 16 vCPUs (AMD EPYC).", "search for sites and paths on the learned potential PET-OMat-S v1.0.0, corrected to the DFT points so far, 4 runs (65 atoms): 72 to 186 s each on 8 vCPUs (AMD EPYC).", "r²SCAN+rVV10 points that settle a minimum, and its search for lower states, in the DFT code, 2 runs (65 atoms): 797 to 824 s each on 16 vCPUs (AMD EPYC).", "r²SCAN+rVV10 points that settle a saddle, and its search for lower states, in the DFT code (65 atoms): 1,206 s on 16 vCPUs (AMD EPYC).", "r²SCAN+rVV10 single point of a clean slab, with the search for lower states, in the DFT code (64 atoms): 282 s on 16 vCPUs (AMD EPYC).", "r²SCAN+rVV10 states of a free atom in the DFT code (1 atoms): 146 s on 8 vCPUs (AMD EPYC).", "r²SCAN+rVV10 single points for the adatom's vibrations in the DFT code, 2 runs (65 atoms): 684 to 778 s each on 16 vCPUs (AMD EPYC).", "PBEsol relaxation of a bulk metal in the DFT code (1 atoms): 8 s on 8 vCPUs (AMD EPYC).", "PBEsol relaxation of a clean slab, 2 runs (64 atoms): 17 to 150 s each on 16 vCPUs (AMD EPYC).", "PBEsol single point of a clean slab, with the search for lower states, in the DFT code (64 atoms): 175 s on 16 vCPUs (AMD EPYC).", "PBEsol states of a free atom in the DFT code (1 atoms): 24 s on 8 vCPUs (AMD EPYC).", "PBEsol points that settle a minimum, and its search for lower states, in the DFT code, 2 runs (65 atoms): 214 to 231 s each on 16 vCPUs (AMD EPYC).", "PBEsol points that settle a saddle, and its search for lower states, in the DFT code (65 atoms): 326 s on 16 vCPUs (AMD EPYC).", "RPBE relaxation of a bulk metal in the DFT code (1 atoms): 8 s on 8 vCPUs (AMD EPYC).", "RPBE relaxation of a clean slab, 2 runs (64 atoms): 17 to 169 s each on 16 vCPUs (AMD EPYC).", "RPBE single point of a clean slab, with the search for lower states, in the DFT code (64 atoms): 179 s on 16 vCPUs (AMD EPYC).", "RPBE states of a free atom in the DFT code (1 atoms): 65 s on 8 vCPUs (AMD EPYC).", "RPBE points that settle a minimum, and its search for lower states, in the DFT code, 2 runs (65 atoms): 265 to 296 s each on 16 vCPUs (AMD EPYC).", "RPBE points that settle a saddle, and its search for lower states, in the DFT code (65 atoms): 868 s on 16 vCPUs (AMD EPYC)."]}